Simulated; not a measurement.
{"formula": "Li6NBr3", "space_group": "Ibca", "property": "effective masses", "method": {"name": "r²SCAN without spin–orbit coupling or phonons, as the bare bands' conductivity masses, averaged over each edge's carriers at 300 K", "program": "The DFT code and BoltzTraP2 26.3.1", "known_error": "We have no test on bands as narrow as its holes', whose masses depend strongly on the functional, and whose real carriers often hop as small polarons, while in our tests the electrons' masses of 12 semiconductors were 8% off HSE06's."}, "notes": ["A carrier's mass is the harmonic mean over directions.", "The distance to the next band is the least at one k-point, among the states within 0.1 eV of the edge.", "A density-of-states mass gives the effective density of states at 300 K, and can lie under the conductivity mass where a band isn't parabolic.", "Values are capped at 50 mₑ. A heavier mass is only rough, and the interpolation's noise can make it far too light.", "The remaining notes are on the crystal's structure and ground state.", "The gap in r²SCAN is typically 20 to 30% too narrow, by our tests."], "caution": "Some of these results are doubtful; see the notes after them.", "structure": {"cell": {"a": 11.409, "b": 11.508, "c": 22.569}, "sites": [["Li", "16f", 0.0649, 0.1058, 0.0578], ["Li", "16f", 0.1066, 0.1114, 0.4646], ["Li", "16f", 0.1123, 0.0667, 0.9465], ["Li", "16f", 0.1358, 0.142, 0.2191], ["Li", "16f", 0.1462, 0.1792, 0.8067], ["Li", "16f", 0.1839, 0.1442, 0.6934], ["N", "8a", 0, 0, 0], ["N", "8b", 0.25, 0.25, 0.25], ["Br", "8c", 0.4713, 0, 0.25], ["Br", "8d", 0.25, 0.2306, 0], ["Br", "8e", 0, 0.25, 0.1368], ["Br", "8e", 0, 0.25, 0.3857], ["Br", "16f", 0.231, 0.0102, 0.127]], "relaxed_in": "r²SCAN", "starting_structure": "a calculated one from the Materials Project"}, "values": {"electron_mass_mₑ": 0.41, "electron_masses_by_direction_mₑ": {"along b": 0.4, "along a": 0.4, "along c": 0.42}, "electron_density_of_states_mass_mₑ": 0.4, "effective_density_of_conduction_states_at_300_K_per_cm3": 6.3e+18, "conduction_bottom_at": "Γ", "distance_to_the_next_conduction_band_eV": 0.19, "hole_mass_mₑ": 23, "hole_masses_by_direction_mₑ": {"along a": 18, "along b": 19, "along c": "over 50"}, "hole_density_of_states_mass_mₑ": 15, "effective_density_of_valence_states_at_300_K_per_cm3": 1.4e+21, "valence_top_at": "Γ", "distance_to_the_next_valence_band_eV": 0.0}, "ground_state": {"method": "r²SCAN", "program": "dft", "energy_above_hull_meV_per_atom": 8, "magnetic_order": "none"}, "notes_on_the_results": {"notes": ["Holes, whose edge lies at Γ: 17.6 mₑ along a, 18.8 along b and 53 along c, with a harmonic mean of 23.3. Their density-of-states mass, with all bands and valleys, is 14.6 mₑ. At the edge's own wavevector, the next band lies 0.01 eV lower. Among the states within 0.1 eV of the edge, that vertical distance falls to zero.", "A check of the slopes at some points suggests that the interpolation makes the holes about 9% too heavy."]}, "run_times": {"this_property": ["r²SCAN single point with band energies, 6 runs (80 atoms, 9 k-points): from 20 s (bands at 12 k-points) to 3.2 min (bands at 320 k-points) on 16 vCPUs (AMD EPYC), summing to 9.1 min.", "BoltzTraP2, band interpolation and Boltzmann transport (80 atoms, 26 bands, 169 irreducible k-points): 6 s on 4 vCPUs (AMD EPYC).", "Together these used 2.4 vCPU-hours."]}}